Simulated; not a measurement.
{"formula": "C8H2ClIN2S2Se2", "space_group": "Pc", "property": "band gap", "method": {"name": "HSE06, without phonons or spin–orbit coupling, but for the values that name the coupling", "program": "dft", "known_error": ""}, "notes": ["HSE06's band edges were sought on its k-mesh, at points where the ground state's bands lie at or near their edges, and where its own levels pointed to a narrower gap. So a place that symmetry doesn't fix is usually taken from those bands, and is only rough.", "The change that spin–orbit coupling makes to the gap is from HSE06 made self-consistent with it.", "Coordinates of k are in the reciprocal axes of the conventional cell."], "structure": {"cell": {"a": 6.652, "b": 3.995, "c": 22.622, "beta": 100.06}, "sites": [["C", "2a", 0, 0.0327, 0], ["C", "2a", 0.0897, 0.2899, 0.6087], ["C", "2a", 0.1787, 0.4497, 0.6591], ["C", "2a", 0.248, 0.2755, 0.265], ["C", "2a", 0.4263, 0.2636, 0.245], ["C", "2a", 0.6629, 0.328, 0.9414], ["C", "2a", 0.8168, 0.0432, 0.0235], ["C", "2a", 0.8403, 0.314, 0.9176], ["H", "2a", 0.5272, 0.452, 0.9178], ["H", "2a", 0.8494, 0.423, 0.8743], ["N", "2a", 0.0094, 0.1629, 0.9469], ["N", "2a", 0.6503, 0.1871, 0.9945], ["Se", "2a", 0.2333, 0.1695, 0.5461], ["Se", "2a", 0.8122, 0.1536, 0.5991], ["S", "2a", 0.0422, 0.4491, 0.2168], ["S", "2a", 0.4355, 0.4225, 0.1734], ["I", "2a", 0.1946, 0.0917, 0.3469], ["Cl", "2a", 0.6489, 0.1028, 0.2836]], "relaxed_in": "r²SCAN+rVV10", "starting_structure": "a measured one from the Crystallography Open Database"}, "values": {"band_gap_eV": 2.02, "gap_type": "indirect", "valence_top_at": "Γ", "conduction_bottom_at": "zone-boundary point k = (0, 0.5, 0)", "least_direct_gap_eV": 2.37, "least_direct_gap_at": "near k = (0.33, 0.03, 0.17)", "band_gap_with_spin_orbit_eV": 2.02, "least_direct_gap_with_spin_orbit_eV": 2.37}, "ground_state": {"method": "r²SCAN+rVV10", "program": "dft", "energy_above_hull_meV_per_atom": 431, "band_gap_eV": 1.33, "band_gap_with_spin_orbit_eV": 1.33, "magnetic_order": "none"}, "notes_on_the_results": {"notes": ["The remaining notes are on the crystal's structure and ground state.", "Its volume ends 6% smaller than in the measured structure from which it began. The calculation leaves out thermal and zero-point expansion."]}, "run_times": {"this_property": ["HSE06 single point with band energies (36 atoms, 30 k-points, bands at 8 k-points): 53 s on 32 vCPUs (AMD EPYC).", "HSE06 single point with band energies (36 atoms, 15 k-points, bands at 2 k-points): 50 s on 16 vCPUs (Intel Xeon).", "HSE06+SOC single point with band energies (36 atoms, 15 k-points, bands at 2 k-points): 3.5 min on 32 vCPUs (AMD EPYC).", "Together these used 2.6 vCPU-hours."]}}